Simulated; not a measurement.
{"formula": "HfPtZn11", "space_group": "C2/m", "property": "Bader charges", "method": {"name": "r²SCAN, with Bader's analysis of the density", "program": "our DFT code", "known_error": "In our tests on over 100 crystals, our DFT code's and VASP's mean charges of an element differed by 0.01 e in the median, and by about 0.3 e at most, in perchlorates, where our DFT code's match a calculation with all the electrons."}, "notes": ["Sites are numbered by element in the order of the structure's list, and are given only where an element's atoms differ by 0.05 e or more.", "A Bader charge is not an oxidation state: in a salt it's usually smaller, and in an alloy it also counts how the atoms share the space.", "Our own script averages the atoms' charges, and gives any maximum of the density on a bond between two like atoms of a non-metal or metalloid to those atoms.", "Electrons between the atoms, as in an electride, count as an atom's unless the density has a maximum there.", "The values leave out spin–orbit coupling."], "values": {"mean_charges_e": {"Hf": 1.52, "Pt": -1.31, "Zn": -0.02}, "charges_of_unlike_sites_e": {"Zn1": 0.16, "Zn2": -0.14, "Zn3": -0.06, "Zn4": 0.04}, "mean_basin_volumes_Å3": {"Hf": 16.5, "Pt": 20.4, "Zn": 14.0}}, "structure": {"cell": {"a": 5.067, "b": 12.303, "c": 6.61, "beta": 112.1}, "sites": [["Hf", "2a", 0, 0, 0], ["Pt", "2c", 0, 0, 0.5], ["Zn", "2d", 0, 0.5, 0.5], ["Zn", "4e", 0.25, 0.25, 0], ["Zn", "8j", 0.0977, 0.3942, 0.208], ["Zn", "8j", 0.1679, 0.1752, 0.3502]], "relaxed_in": "r²SCAN", "starting_structure": "a calculated one from the Alexandria database"}, "ground_state": {"method": "r²SCAN", "program": "our DFT code", "energy_above_hull_meV_per_atom": 39, "magnetic_order": "none"}, "run_times": {"this_property": ["Our DFT code, r²SCAN single point with Bader charges (13 atoms, 480 k-points): 25 s on 16 vCPUs (AMD EPYC)."]}}